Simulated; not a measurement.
{"formula": "C7H6N4S3", "space_group": "P2_1", "property": "electric field gradients and quadrupole couplings", "method": {"name": "r²SCAN+rVV10", "program": "dft", "known_error": "In our tests on 74 crystals, 83 quadrupole couplings of various elements lay typically 10% from the measured ones, and within 25% four times in five, though small ones can be far off."}, "notes": ["The gradients are for atoms at rest. Vzz is the tensor's principal value of largest size. A coupling is the size of eQVzz/h, for the isotope's tabulated quadrupole moment Q (Stone, IAEA, INDC(NDS)-0833, 2021). A site's number counts its element's sites in the structure's order.", "Our tests had no ²H, and no ¹⁴N in a molecule. Where water or a CH₃, NH₃ or NH₄ group turns, a measured coupling is an average, and can be far smaller."], "caution": "Some of these results are doubtful; see the notes after them.", "structure": {"cell": {"a": 3.782, "b": 7.299, "c": 16.19, "beta": 91.81}, "sites": [["C", "2a", 0.0287, 0, 0.4439], ["C", "2a", 0.0893, 0.9387, 0.1826], ["C", "2a", 0.1854, 0.0966, 0.3011], ["C", "2a", 0.2453, 0.0739, 0.1278], ["C", "2a", 0.3429, 0.2527, 0.2692], ["C", "2a", 0.4174, 0.3671, 0.3371], ["C", "2a", 0.426, 0.0536, 0.6628], ["H", "2a", -0.1339, 0.0779, 0.4856], ["H", "2a", 0.2385, 0.9295, 0.4792], ["H", "2a", 0.1981, 0.0598, 0.7025], ["H", "2a", 0.1352, 0.3996, 0.589], ["H", "2a", 0.3386, 0.0923, 0.6005], ["H", "2a", 0.3837, 0.6565, 0.3144], ["N", "2a", 0.0587, 0.9445, 0.2621], ["N", "2a", 0.1729, 0.123, 0.3837], ["N", "2a", 0.2507, 0.0437, 0.0488], ["N", "2a", 0.313, 0.286, 0.4066], ["S", "2a", 0.0788, 0.2486, 0.8727], ["S", "2a", 0.0793, 0.8515, 0.0139], ["S", "2a", 0.4194, 0.282, 0.165]], "relaxed_in": "r²SCAN+rVV10", "starting_structure": "a measured one from the Crystallography Open Database"}, "values": {"sites": {"C1": {"Vzz_1e21_V_per_m2": 3.59, "asymmetry": 0.04}, "C2": {"Vzz_1e21_V_per_m2": -1.86, "asymmetry": 0.17}, "C3": {"Vzz_1e21_V_per_m2": -1.09, "asymmetry": 0.79}, "C4": {"Vzz_1e21_V_per_m2": -0.94, "asymmetry": 0.41}, "C5": {"Vzz_1e21_V_per_m2": 1.93, "asymmetry": 0.41}, "C6": {"Vzz_1e21_V_per_m2": -1.38, "asymmetry": 0.82}, "C7": {"Vzz_1e21_V_per_m2": 0.86, "asymmetry": 0.2}, "H1": {"Vzz_1e21_V_per_m2": 2.79, "asymmetry": 0.05, "isotope": "2H", "quadrupole_coupling_size_MHz": 0.193, "highest_NQR_line_MHz": 0.147}, "H2": {"Vzz_1e21_V_per_m2": 2.65, "asymmetry": 0.06, "isotope": "2H", "quadrupole_coupling_size_MHz": 0.183, "highest_NQR_line_MHz": 0.14}, "H3": {"Vzz_1e21_V_per_m2": 2.81, "asymmetry": 0.03, "isotope": "2H", "quadrupole_coupling_size_MHz": 0.195, "highest_NQR_line_MHz": 0.147}, "H4": {"Vzz_1e21_V_per_m2": 2.8, "asymmetry": 0.07, "isotope": "2H", "quadrupole_coupling_size_MHz": 0.193, "highest_NQR_line_MHz": 0.148}, "H5": {"Vzz_1e21_V_per_m2": 2.84, "asymmetry": 0.04, "isotope": "2H", "quadrupole_coupling_size_MHz": 0.196, "highest_NQR_line_MHz": 0.149}, "H6": {"Vzz_1e21_V_per_m2": 2.69, "asymmetry": 0.03, "isotope": "2H", "quadrupole_coupling_size_MHz": 0.186, "highest_NQR_line_MHz": 0.141}, "N1": {"Vzz_1e21_V_per_m2": -7.99, "asymmetry": 0.34, "Vzz_axis": "at 56° to its shortest bond (to C)", "isotope": "14N", "quadrupole_coupling_size_MHz": 3.95, "highest_NQR_line_MHz": 3.3}, "N2": {"Vzz_1e21_V_per_m2": -7.29, "asymmetry": 0.4, "Vzz_axis": "at 90° to its shortest bond (to C)", "isotope": "14N", "quadrupole_coupling_size_MHz": 3.61, "highest_NQR_line_MHz": 3.07}, "N3": {"Vzz_1e21_V_per_m2": -6.67, "asymmetry": 0.67, "Vzz_axis": "at 46° to its shortest bond (to C)", "isotope": "14N", "quadrupole_coupling_size_MHz": 3.3, "highest_NQR_line_MHz": 3.03}, "N4": {"Vzz_1e21_V_per_m2": 8.03, "asymmetry": 0.99, "isotope": "14N", "quadrupole_coupling_size_MHz": 3.97, "highest_NQR_line_MHz": 3.96}, "S1": {"Vzz_1e21_V_per_m2": -21.0, "asymmetry": 0.75, "isotope": "33S", "quadrupole_coupling_size_MHz": 35.2, "highest_NQR_line_MHz": 19.2}, "S2": {"Vzz_1e21_V_per_m2": -29.2, "asymmetry": 0.82, "isotope": "33S", "quadrupole_coupling_size_MHz": 49.0, "highest_NQR_line_MHz": 27.1}, "S3": {"Vzz_1e21_V_per_m2": -20.4, "asymmetry": 0.92, "isotope": "33S", "quadrupole_coupling_size_MHz": 34.2, "highest_NQR_line_MHz": 19.4}}}, "ground_state": {"method": "r²SCAN+rVV10", "program": "dft", "energy_above_hull_meV_per_atom": 266, "magnetic_order": "none"}, "notes_on_the_results": {"notes": ["By Löwdin's projections, N1's p orbital along the axis of Vzz holds 1.59 electrons, and the two across it 1.18 each on average; N2's p orbital along the axis of Vzz holds 1.49 electrons, and the two across it 1.13 each on average; N4's p orbital along the axis of Vzz holds 0.98 electrons, and the two across it 1.41 each on average. These counts move charge from anions to cations, so they compare only between sites with like neighbours, and to about 0.03 electron. In our tests such counts followed large changes of a gradient, but not always those of about 10%.", "Where the asymmetry is near 1, Vzz's sign and axis say little.", "The remaining notes are on the crystal's structure and ground state.", "In our tests on crystals of molecules, so narrow a gap in r²SCAN+rVV10 was typically 25 to 40% narrower than HSE06's, which may itself be too narrow."]}, "run_times": {"this_property": ["r²SCAN+rVV10 single point with electric field gradients (40 atoms, 100 k-points): 21 s on 16 vCPUs (AMD EPYC).", "r²SCAN+rVV10 single point (40 atoms, 100 k-points): 30 s on 16 vCPUs (AMD EPYC).", "Together these used 14 vCPU-minutes."]}}